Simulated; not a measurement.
{"formula": "K2Au2USe4", "space_group": "C2/m", "property": "refractive index and optical absorption", "method": {"name": "r²SCAN+rVV10 by independent particles, moved to HSE06's gap, without excitons, local fields, phonons or spin–orbit coupling", "program": "dft", "known_error": "We have no test on magnets, and in our tests on 54 other crystals with direct gaps over 1.2 eV, it missed the refractive index measured below the gap by 3% on average."}, "notes": ["Spin–orbit coupling, which is left out, splits a partly filled f shell, and may change the gap and this spectrum markedly.", "The onsets share the error of HSE06's gap. We have no test on such magnets, and in our tests on four magnetic dioxides of actinides HSE06 missed the measured gap by 0.3 eV on average.", "Coordinates of k are in the reciprocal axes of the conventional cell.", "The remaining notes are on the crystal's structure and ground state.", "A partly filled 5f shell has several states in r²SCAN, and a calculation can end in one that is up to 0.1 eV per atom above the lowest, with another gap and another ranking of the magnetic orders.", "The ground state's moments on uranium are the spins alone, without the orbital moments that spin–orbit coupling brings. The real moments on uranium, and their order, may be quite different, or they may vanish.", "r²SCAN puts the filled 5f levels of uranium too high and the empty ones too low, so the real gap may be much wider than r²SCAN's.", "r²SCAN+rVV10 can choose the wrong magnetic order, or give one to a crystal that really has none."], "caution": "Some of these results are doubtful; see the notes after them.", "structure": {"cell": {"a": 15.082, "b": 4.18, "c": 7.916, "beta": 110.44}, "sites": [["K", "4i", 0.1333, 0, 0.5786], ["Au", "4i", 0.3211, 0, 0.0124], ["U", "2a", 0, 0, 0], ["Se", "4i", 0.1963, 0, 0.2104], ["Se", "4i", 0.4904, 0, 0.2468]], "relaxed_in": "r²SCAN+rVV10", "starting_structure": "a calculated one from the Alexandria database"}, "values": {"refractive_index_at_long_wavelengths": 2.71, "electronic_permittivity": 7.36, "refractive_index_at_589_nm": 3.03, "refractive_index_at_589_nm_by_polarisation": {"nearly perpendicular to the ab plane": 2.72, "along b": 3.07, "at 6° from a": 3.29}, "birefringence_at_long_wavelengths": 0.285, "birefringence_at_589_nm": 0.574, "abbe_number": null, "onset_of_direct_absorption_at_1_per_μm_eV": 1.21, "onset_above_band_gap_eV": 0.0, "onset_of_direct_absorption_at_10_per_μm_eV": 2.29, "direct_absorption_at_589_nm_per_μm": 6.4, "efficiency_of_an_ideal_solar_cell_0.5_μm_thick_by_direct_absorption_percent": 30.2}, "ground_state": {"method": "r²SCAN+rVV10", "program": "dft", "energy_above_hull_meV_per_atom": 47, "magnetic_order": "ferromagnetic"}, "notes_on_the_results": {"notes": ["Every transition is moved up by 0.74 eV, which makes the least direct gap 1.21 eV, as in HSE06. That is also its band gap.", "The transition across r²SCAN+rVV10's least direct gap, at a point near k = (0.31, 0, −0.08), is weak: its Kane energy 2|p|²/m is 0.26 eV, as a mean over polarisations. The first transition at that point whose mean Kane energy is 1 eV or more lies 1.26 eV higher.", "Some polarisation reaches 1 per μm at 1.21 eV, and at 1.95 eV all of them do, a spread of 0.74 eV. The first polarisation lies along b and the last at 8° from c, 90° apart. In between, the strongest absorption falls back to 1.7 per μm, at 1.52 eV.", "Up to 8 eV, the mean ε₂, smoothed by 0.1 eV, has peaks of 6.8 at 4.5 eV and 6.9 at 7.1 eV.", "Light of 589 nm lies above the direct gap, so the index there is the real part of a complex one, which we haven't tested and which can change fast with the wavelength. The mean index rises by 0.0403 from 656 to 486 nm, for an Abbe number of 50.5, which doesn't count, since the crystal absorbs at or near those wavelengths.", "Sunlight (AM1.5G) offers 39.5 mA/cm² above the band gap of 1.21 eV, of which a film 500 nm thick on a mirror, with no reflection at its front, absorbs 35.9. With only the radiative loss of a perfect absorber with that gap, a film's efficiency would be 30.2%. That is as uncertain as the absorption near the edge.", "The shift exceeds the gap that it corrects, so the strength of the absorption near the edge is uncertain. Where that absorption is strong, the index is uncertain too, even at long wavelengths. In a magnet one shift for all transitions is crude, and those within an ion's own shell, which colour many such crystals, are missing. With uranium, spin–orbit coupling could lower the edge by anything from almost nothing to about 1.2 eV, and no value from this spectrum is corrected for that. If p, d or f levels of Au and uranium form a band edge, spin–orbit coupling mixes them, which can brighten a weak or forbidden transition, though not one that parity forbids, and can shrink the spread between polarisations. r²SCAN+rVV10 misplaces the f levels of uranium, so the transitions from or to them are unreliable."]}, "run_times": {"this_property": ["HSE06 single point with band energies, 2 runs (9 atoms, 36 k-points, bands at 5 k-points, spin-polarised): 3.8 to 11 min each on 16 vCPUs (Intel Xeon).", "PBEsol+U single point, 2 runs (9 atoms, 12 k-points, spin-polarised): 13 to 29 s each on 4 vCPUs (Intel Xeon).", "PBEsol+U search for the lowest filling of the orbitals (9 atoms, 12 k-points, spin-polarised, light settings): 62 s on 4 vCPUs (Intel Xeon).", "r²SCAN+rVV10 single point with independent-particle optics, 2 runs (9 atoms, 288 k-points, spin-polarised): 7.8 min (1 k-point for the optics, 24 empty bands) and 23 min (55 empty bands, k·p interpolation between the k-points) on 16 vCPUs (Intel Xeon).", "Together these used 12 vCPU-hours."]}}